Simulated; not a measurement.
{"formula": "TiVB2", "space_group": "Amm2", "property": "relaxed structure and formation energy", "method": {"name": "r²SCAN", "program": "dft", "known_error": "On alloys and other crystals with few anions or none in our tests, it missed measured formation enthalpies by 0.05 eV per atom and volumes by 1.5% on average. Its competing phases and elements may have used any of our builds. Put on one zero, their energies agreed within 0.13 meV per atom in nine of ten, but about one magnetic run in fifty ended in another state."}, "notes": ["A learned potential took the relaxation's first steps, and DFT finished it. No distortion of lower symmetry was looked for, except any that an order of spins or orbitals brings, so the crystal may be unstable against one.", "The hull is built from a list of measured and predicted phases of these elements, in the same method. Most of those were relaxed by a learned potential and then loosely by DFT, which in a few left the potential's cell as it was.", "In our tests the cohesive energies of 22 transition metals missed by 0.4 eV per atom on average, and a compound carries its elements' errors in proportion.", "The states at the Fermi level are averaged over about 0.1 eV.", "A label such as B1 counts that element's sites, in the structure's order.", "The formation energy is relative to ω-Ti (lower in r²SCAN than its usual form), bcc V and α-rhombohedral B.", "Our list of phases has no other structure of this formula, so none was compared."], "values": {"formation_energy_eV_per_atom": -0.894, "energy_above_hull_meV_per_atom": 17, "cohesive_energy_eV_per_atom": 6.33, "band_gap_eV": 0.0, "states_at_fermi_level_per_eV_per_atom": 0.47, "unenhanced_sommerfeld_coefficient_mJ_per_K2_per_mol_of_atoms": 1.11, "density_g_per_cm3": 5.14, "volume_Å3_per_atom": 9.73, "magnetic_order": "none", "dimensions_of_bonding": 3, "is_polar": true, "nearest_neighbours_Å": {"B–B": 1.79, "V–B": 2.27, "Ti–B": 2.3}, "neighbours": {"Ti": "7 B (4 at 2.30, 2 at 2.35 and 1 at 2.39 Å), 6 V (4 at 2.77 and 2 at 2.85 Å) and 4 Ti (2 at 3.00 and 2 at 3.13 Å)", "V": "7 B (6 at 2.27 and 1 at 2.49 Å), 6 Ti (4 at 2.77 and 2 at 2.85 Å) and 4 V (2 at 3.00 and 2 at 3.13 Å)", "B1": "2 B at 1.79 Å (114° apart), 4 V at 2.27 Å and 3 Ti (2 at 2.35 and 1 at 2.39 Å)", "B2": "2 B at 1.79 Å (114° apart), 3 V (2 at 2.27 and 1 at 2.49 Å) and 4 Ti at 2.30 Å"}, "lowest_mixture_of_other_formulas": [{"formula": "Ti3B4", "space_group": "Immm", "share_of_atoms": 0.583, "formation_energy_eV_per_atom": -0.993, "structure_is_from": "the Materials Project"}, {"formula": "V3B2", "space_group": "P4/mbm", "share_of_atoms": 0.417, "formation_energy_eV_per_atom": -0.796, "structure_is_from": "the Materials Project"}], "energy_above_that_mixture_meV_per_atom": 17}, "structure": {"cell": {"a": 2.998, "b": 3.134, "c": 8.284}, "sites": [["Ti", "2a", 0, 0, 0], ["V", "2b", 0.5, 0, 0.2926], ["B", "2a", 0, 0, 0.712], ["B", "2b", 0.5, 0, 0.5937]], "relaxed_in": "r²SCAN", "before_relaxation": {"source": "a calculated one, made by putting other elements into a structure from the Materials Project or the Crystallography Open Database and relaxing it with the learned potential PET-OMat", "space_group": "Amm2", "cell": {"a": 3.021, "b": 3.139, "c": 8.321}, "sites": [["Ti", "2a", 0, 0, 0], ["V", "2b", 0.5, 0, 0.2916], ["B", "2a", 0, 0, 0.7107], ["B", "2b", 0.5, 0, 0.5936]]}}, "notes_on_the_results": {"notes": ["The relaxed crystal is itself among the listed phases, one built by analogy with a form of TiNbB₂.", "No lower state came from starting with parallel or opposed spins."]}, "run_times": {"relaxation_and_ground_state": ["r²SCAN single point, 11 runs: from 4 s (4 atoms, 960 k-points, light settings) to 32 s (8 atoms, 432 k-points, spin-polarised, light settings) on 4 vCPUs, summing to 2.1 min.", "r²SCAN relaxation (4 atoms, 900 k-points, 6 steps): 7 s on 16 vCPUs (AMD EPYC).", "r²SCAN relaxation (4 atoms, 5,400 k-points, 7 steps): 35 s on 4 vCPUs (Intel Xeon 6975P-C).", "r²SCAN single point with band energies (4 atoms, 1,200 k-points, bands at 830 k-points): 13 s on 4 vCPUs (Intel Xeon 6975P-C).", "Together these used 14 vCPU-minutes."]}}